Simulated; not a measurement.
{"formula": "V3Ge5", "space_group": "Pnna", "property": "electric field gradients and quadrupole couplings", "method": {"name": "r²SCAN", "program": "dft", "known_error": "In our tests on 74 crystals, none a known magnet or with a U, 83 quadrupole couplings lay typically 10% from the measured ones, but small ones can be far off, and in four salts with nearly degenerate d orbitals Fe's Mössbauer splittings were mostly 1.6 to 3 times too large."}, "notes": ["The gradients are for atoms at rest. Vzz is the tensor's principal value of largest size. A coupling is the size of eQVzz/h, for the isotope's tabulated quadrupole moment Q (Stone, IAEA, INDC(NDS)-0833, 2021). A site's number counts its element's sites in the structure's order.", "The gradients are those of the magnetic state, whose order, uneven filling of the orbitals or slight distortion can give a site a gradient or an asymmetry that the structure's symmetry forbids. Where it makes a site's atoms differ, the largest is given. An NQR line leaves out the hyperfine field of that order, which would split it."], "caution": "Some of these results are doubtful; see the notes after them.", "values": {"sites": {"V1": {"Vzz_1e21_V_per_m2": -3.17, "asymmetry": 0.16, "Vzz_axis": "at 32° to its shortest bond (to Ge)", "isotope": "51V", "quadrupole_coupling_size_MHz": 3.99, "highest_NQR_line_MHz": 0.852}, "V2": {"Vzz_1e21_V_per_m2": -2.27, "asymmetry": 0.36, "Vzz_axis": "at 26° to its shortest bond (to Ge)", "isotope": "51V", "quadrupole_coupling_size_MHz": 2.86, "highest_NQR_line_MHz": 0.604}, "V3": {"Vzz_1e21_V_per_m2": 0.79, "asymmetry": 0.04, "Vzz_axis": "at 88° to its shortest bond (to Ge)", "isotope": "51V", "quadrupole_coupling_size_MHz": 0.988, "highest_NQR_line_MHz": 0.212}, "Ge1": {"Vzz_1e21_V_per_m2": 23.4, "asymmetry": 0.14, "isotope": "73Ge", "quadrupole_coupling_size_MHz": 111, "highest_NQR_line_MHz": 18.4}, "Ge2": {"Vzz_1e21_V_per_m2": 17.6, "asymmetry": 0.72, "isotope": "73Ge", "quadrupole_coupling_size_MHz": 83.4, "highest_NQR_line_MHz": 13.3}, "Ge3": {"Vzz_1e21_V_per_m2": -13.4, "asymmetry": 0.71, "isotope": "73Ge", "quadrupole_coupling_size_MHz": 63.3, "highest_NQR_line_MHz": 10.1}}}, "structure": {"cell": {"a": 5.891, "b": 5.856, "c": 14.446}, "sites": [["V", "4c", 0.25, 0, 0.0395], ["V", "4c", 0.25, 0, 0.3804], ["V", "4c", 0.25, 0, 0.7061], ["Ge", "4d", 0.0893, 0.25, 0.25], ["Ge", "8e", 0.0436, 0.1571, 0.8528], ["Ge", "8e", 0.0862, 0.6838, 0.9504]], "relaxed_in": "r²SCAN", "starting_structure": "a guess, made by putting other elements into another crystal's structure, and relaxing or resizing it with learned potentials"}, "ground_state": {"method": "r²SCAN", "program": "dft", "energy_above_hull_meV_per_atom": 128, "magnetic_order": "ferrimagnetic", "kind_of_order_is_decided_in_this_method": false}, "notes_on_the_results": {"notes": ["By Löwdin's projections, V1's d orbitals hold 3.99 electrons, and dxy + dx²−y² − (dxz + dyz)/2 − dz² is −0.12, with z along the axis of Vzz; V2's d orbitals hold 3.98 electrons, and dxy + dx²−y² − (dxz + dyz)/2 − dz² is −0.09, with z along the axis of Vzz; V3's d orbitals hold 4.04 electrons, and dxy + dx²−y² − (dxz + dyz)/2 − dz² is +0.04, with z along the axis of Vzz. These counts move charge from anions to cations, so they compare only between sites with like neighbours, and to about 0.03 electron. A positive imbalance makes Vzz more positive, but uneven p orbitals, which aren't counted, often outweigh it.", "At Ge1, Ge2 and Ge3, a coarser mesh of k-points may change the gradient by up to a quarter, or by 0.04 × 10²¹ V/m² where it is small.", "The remaining notes are on the crystal's structure and ground state.", "The crystal's relaxation began in space group P-4n2 with 32 atoms in the primitive cell, and didn't keep that symmetry.", "The magnetic order is undecided, since the lowest states are too close to rank with confidence. Only some starts reach its moments, and DFT often gives such a metal moments that the real one lacks, so this one's may not be real."]}, "run_times": {"this_property": ["r²SCAN single point with electric field gradients, 2 runs (32 atoms, spin-polarised): 3.9 min (100 k-points) and 9.9 min (196 k-points) on 16 vCPUs (Intel Xeon).", "r²SCAN single point (32 atoms, 196 k-points, spin-polarised): 18 min on 16 vCPUs (Intel Xeon).", "Together these used 8.4 vCPU-hours."]}}